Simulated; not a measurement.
{"formula": "ScMgZnGa", "space_group": "F-43m", "property": "Bader charges", "method": {"name": "r²SCAN, with Bader's analysis of the density", "program": "our DFT code", "known_error": "In our tests on over 100 crystals, our DFT code's and VASP's mean charges of an element differed by 0.01 e in the median, and by about 0.3 e at most, in perchlorates, where our DFT code's match a calculation with all the electrons."}, "notes": ["A Bader charge is not an oxidation state: in a salt it's usually smaller, and in an alloy it also counts how the atoms share the space.", "Our own script averages the atoms' charges, and gives any maximum of the density on a bond between two like atoms of a non-metal or metalloid to those atoms.", "Electrons between the atoms, as in an electride, count as an atom's unless the density has a maximum there."], "structure": {"cell": {"a": 6.583}, "sites": [["Sc", "4a", 0, 0, 0], ["Mg", "4b", 0.5, 0.5, 0.5], ["Zn", "4c", 0.25, 0.25, 0.25], ["Ga", "4d", 0.75, 0.75, 0.75]], "relaxed_in": "r²SCAN", "starting_structure": "a calculated one from the Open Quantum Materials Database"}, "values": {"mean_charges_e": {"Sc": 1.38, "Mg": 1.57, "Zn": -1.24, "Ga": -1.7}, "mean_basin_volumes_Å3": {"Sc": 12.3, "Mg": 6.1, "Zn": 24.4, "Ga": 28.5}}, "ground_state": {"method": "r²SCAN", "program": "our DFT code", "energy_above_hull_meV_per_atom": 82, "magnetic_order": "none"}, "run_times": {"this_property": ["Our DFT code, r²SCAN single point with Bader charges (4 atoms, 14×14×14 k-mesh): 11 s on 4 vCPUs (AMD EPYC)."]}}